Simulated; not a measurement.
{"formula": "KBePO4", "space_group": "Pna2_1", "property": "point defect", "of": {"defect": "interstitial H"}, "method": {"name": "HSE06 supercell at one k-point, with the atoms held where r²SCAN left them after a search in PBEsol, and corrected for its size", "program": "VASP 6.6.1, with our DFT code for the band gap and the permittivities, and pydefect 0.10.1 for the correction", "known_error": "Hydrogen's levels were 0.09 eV from measured ones on average in eight semiconductors, though in wide gaps it came out deep where a shallow state is also seen."}, "notes": ["Charges from +1 to −1 were calculated, in a supercell of 56 atoms whose images lie 9.7 Å apart. There, at one mean-value k-point, away from Γ, VASP relaxed ten defect structures with PBEsol, and then, with r²SCAN, the best at each charge that the defect held. A relaxation stops, often at its first step in the second functional, once it is predicted to gain under 4 meV more in the first or 8 meV in the second, and that gain is counted. One that runs out of steps may have up to 50 meV left. The size correction (after Kumagai and Oba) uses a static permittivity of 6.0 to 7.0 by axis.", "Only its likeliest places were calculated, so a lower one may have been missed. Only the nearest neighbours are listed, so longer bonds may be left out.", "The remaining notes are on the crystal's structure and ground state.", "The gap in r²SCAN is typically 20 to 30% too narrow, by our tests."], "caution": "Some of these results are doubtful; see the notes after them.", "structure": {"cell": {"a": 8.342, "b": 8.503, "c": 4.93}, "sites": [["K", "4a", 0.0019, 0.2133, 0], ["Be", "4a", 0.1836, 0.4113, 0.5112], ["P", "4a", 0.191, 0.5813, 0.0126], ["O", "4a", 0.009, 0.5914, 0.0126], ["O", "4a", 0.241, 0.2388, 0.6096], ["O", "4a", 0.2474, 0.043, 0.2255], ["O", "4a", 0.2486, 0.4513, 0.2085]], "relaxed_in": "r²SCAN", "starting_structure": "a measured one from the Crystallography Open Database"}, "values": {"host_band_gap_eV": 7.21, "stable_charges": [1, -1], "transition_levels": [{"charges": "+1/-1", "above_valence_band_eV": 4.21, "below_conduction_band_eV": 2.99}]}, "ground_state": {"method": "r²SCAN", "program": "our DFT code", "energy_above_hull_meV_per_atom": 0, "magnetic_order": "none"}, "notes_on_the_results": {"notes": ["VASP then ran HSE06 on four of the defect's structures and on the perfect cell, with the atoms held. Those are the states that were stable in r²SCAN or might become so, and the hybrid hasn't tested any other charge. The valence-band top is the perfect cell's highest level, moved by r²SCAN's step from its k-point to the true top, and the gap of 7.2 eV is HSE06's by our DFT code.", "As the Fermi level rises through the gap, the defect's charge goes from +1 to −1. (+1/−1) lies 4.21 eV above the valence-band top and 2.99 eV below the conduction-band bottom. It takes more than one electron at once (negative U), and there the charge 0 lies 0.48 eV higher.", "Counting from the valence-band top, the study from r²SCAN's energies, in the same gap, has (+1/−1) at 4.13 eV.", "At a charge of +1, it has 1 O at 0.98 Å. At a charge of −1, it has 1 Be at 1.44 Å, and one Be atom has moved 0.9 Å towards it.", "In r²SCAN the lowest state at a charge of −1 came from the proton's own structure, and lies 0.51 eV below the best from the other starting structures.", "HSE06 often makes so wide a gap too narrow, by a few tenths of an eV or, in the widest, by over 2 eV, so levels may lie further from one edge or both than is given, and one just inside the true gap may be missed."]}, "run_times": {"this_property": ["Our DFT code, r²SCAN single point (28 atoms, 24 k-points): 12 s on 4 vCPUs (AMD EPYC).", "Our DFT code, HSE06 single point (28 atoms, 16 k-points): 62 s on 16 vCPUs (AMD EPYC).", "Our DFT code, r²SCAN single point with band energies (28 atoms, 54 k-points, bands at 4 k-points): 21 s on 4 vCPUs (AMD EPYC).", "Our DFT code, r²SCAN DFPT Γ-point phonons, permittivity and Born charges with their ground state (28 atoms, 24 k-points, further k-points of its own for the field's response): 67 s on 16 vCPUs (AMD EPYC).", "pydefect, finite-size charge corrections, 14 runs: 2 s each on 4 vCPUs, summing to 28 s.", "Its runs, timed or not, include those on the perfect crystal, and the semilocal search for the defect's structures."]}}